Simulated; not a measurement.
{"material": "amorphous Si₅₇Al₃₈B₅ oxide", "family": "silicate glasses and oxynitrides", "design": {"base": "Si", "second": "Al", "second_percent": 38, "third": "B", "third_percent": 5, "fourth": null, "fourth_percent": 0, "nitrogen": 0}, "nominal_atomic_percent": {"Al": 13.64, "B": 1.8, "O": 64.09, "Si": 20.47}, "method": "One cell of this glass, which learned potentials quenched from the melt and DFT then relaxed. One cell's values scatter about the glass's. Springs kept the hot anions from pairing. So fast a quench leaves more disorder than a real glass has, and the composition may really crystallise or unmix. VASP then calculated the cells in r²SCAN+rVV10 at one k-point, without spin. A learned potential proposes how the ions follow a strain or a field, and directions in which it slides are pinned. That can leave one cell's modulus a fifth too high. The moduli are Voigt's averages, an upper bound. Neighbours are counted within 1.32 times the cation's usual distance to its three nearest anions, and their means are over the cations. The mean bond length averages each kind of bond's median. The formation energy is from the elements' crystals and molecules, with no correction. The electrons' responses are plain r²SCAN's. The spectrum is of independent electrons on a finer mesh, with the empty bands raised by HSE06's shift. Tauc's line is fitted where α is 30,000 to 200,000 per cm, and no gap is given where it ends well below the cells' lowest transitions. The index is at 633 nm, from ε∞ in a finite field, with that spectrum's dispersion.", "check_against_measurements": {"summary": "Against measurements on dense films and bulk glasses of oxides and oxynitrides, this method's mean error, and its root-mean-square error in a change, were: density 1% low and 5% (45 cases); Young's modulus 18% low and 21% (29 cases); index 1% high and 3% (34 cases); dielectric constant κ 3% low and 37% (76 cases); Tauc gap 13% low and 23% (31 cases, and 1 with no value). Over amorphous materials of all sorts, they were 1% high and 2% for 50 bond lengths, and 1% high and 13% for 53 coordination numbers. No formation energy or thermal conductivity was compared.", "properties": {"density": {"bar": "met", "least_change_taken_as_resolved": "12%"}, "Young's modulus": {"bar": "missed, with an error in a change of 21% (23% among films), against a bar of 11% and 64% for predicting no change", "least_change_taken_as_resolved": "26%"}, "refractive index": {"bar": "missed, with an error in a change of 4.1% among films, against a bar of 3.5% and 19% for predicting no change", "least_change_taken_as_resolved": "7%"}, "dielectric constant κ": {"bar": "missed, with an error in a change of 37% (45% among films), against a bar of 15% and 90% for predicting no change", "least_change_taken_as_resolved": "57%"}, "Tauc gap": {"bar": "missed, with an error in a change of 23%, against a bar of 9% and 39% for predicting no change", "least_change_taken_as_resolved": "26%"}, "mean bond length": {"bar": "missed, with an error in a change of 2.7% among films, against a bar of 2% and 22% for predicting no change", "least_change_taken_as_resolved": "4%"}, "mean coordination number": {"bar": "missed, with an error in a change of 13% (15% among films), against a bar of 10% and 69% for predicting no change", "least_change_taken_as_resolved": "17%"}}}, "atoms_in_the_cell": {"Al": 14, "B": 2, "O": 66, "Si": 21}, "density_g_per_cm3": 2.468, "youngs_modulus_gpa": 80.573, "mean_coordination": 4.0, "mean_bond_length_angstrom": 1.666, "formation_energy_ev_per_atom": -2.981, "static_dielectric_constant": 5.028, "refractive_index": 1.533, "tauc_gap_ev": 6.21, "bulk_modulus_gpa": 52.486, "shear_modulus_gpa": 32.381, "electronic_dielectric_constant": 2.32, "hse06_gap_between_levels_at_gamma_ev": 5.422, "failures": [], "structure_from_the_learned_potential": {"cubic_cell_side_angstrom": 11.127, "positions_angstrom": {"Al": [[8.043, 2.617, 4.144], [7.181, 8.886, 6.937], [5.54, 1.72, 3.158], [0.101, 8.842, 3.508], [8.632, 4.165, 6.887], [2.097, 10.752, 4.308], [3.522, 7.048, 0.351], [1.822, 1.362, 9.703], [7.62, 4.401, 9.87], [1.65, 5.022, 2.069], [9.453, 1.221, 6.014], [6.538, 8.713, 1.06], [5.896, 5.949, 0.698], [10.922, 10.035, 10.598]], "B": [[3.566, 9.104, 9.279], [3.045, 8.503, 4.445]], "O": [[6.967, 6.141, 10.407], [3.573, 3.027, 10.504], [2.162, 0.698, 5.668], [0.409, 9.741, 6.879], [9.049, 4.146, 10.819], [6.182, 3.182, 4.019], [2.646, 9.246, 8.219], [3.394, 2.855, 6.506], [7.689, 4.646, 8.191], [2.773, 1.164, 8.316], [2.275, 6.469, 1.302], [9.115, 5.337, 5.73], [3.61, 9.694, 4.92], [1.8, 5.416, 3.8], [7.112, 10.18, 8.049], [6.747, 10.326, 1.607], [4.169, 4.503, 8.422], [0.112, 4.461, 1.443], [0.019, 8.689, 9.196], [10.364, 8.411, 4.925], [8.725, 4.008, 3.454], [9.352, 6.508, 3.319], [9.125, 10.638, 5.912], [10.872, 6.425, 7.841], [2.653, 3.59, 1.824], [7.317, 1.327, 3.071], [6.735, 8.78, 10.302], [0.2, 5.188, 10.046], [9.739, 1.614, 4.277], [8.91, 7.436, 9.496], [8.288, 1.294, 0.726], [4.402, 5.552, 10.856], [4.411, 5.028, 3.827], [10.197, 3.844, 7.986], [2.319, 1.27, 0.368], [1.607, 4.433, 7.892], [0.827, 10.264, 0.82], [10.437, 8.444, 2.053], [6.966, 5.727, 4.314], [9.234, 8.483, 7.212], [0.221, 1.333, 2.088], [9.24, 10.838, 2.535], [8.858, 1.853, 9.277], [5.169, 7.56, 1.081], [4.654, 9.953, 9.267], [5.141, 0.383, 4.13], [4.691, 1.941, 1.673], [3.299, 8.221, 10.228], [7.811, 7.732, 1.6], [6.077, 3.692, 10.247], [0.238, 10.655, 3.946], [2.521, 0.155, 2.701], [6.21, 4.854, 1.936], [1.829, 8.835, 3.912], [3.619, 7.33, 4.544], [3.186, 5.424, 6.127], [10.546, 1.398, 7.323], [6.73, 7.535, 7.972], [0.382, 2.314, 9.673], [9.324, 10.576, 10.338], [4.569, 0.333, 6.629], [6.168, 9.437, 5.645], [6.755, 0.348, 10.13], [9.786, 6.432, 0.63], [0.932, 10.867, 9.424], [8.293, 2.592, 5.999]], "Si": [[6.247, 10.164, 9.366], [3.408, 2.546, 0.947], [10.041, 7.665, 8.419], [4.591, 4.173, 9.939], [5.951, 4.749, 3.517], [10.335, 4.961, 0.243], [5.018, 10.528, 5.367], [1.123, 9.693, 8.307], [10.407, 0.62, 3.19], [9.33, 7.28, 1.904], [7.858, 0.3, 1.935], [3.162, 5.745, 4.536], [10.307, 2.272, 8.634], [0.225, 4.98, 8.475], [7.295, 7.407, 9.454], [10.114, 9.405, 6.11], [1.47, 0.418, 1.542], [8.598, 5.417, 4.211], [8.334, 0.74, 10.342], [3.097, 4.271, 7.227], [3.202, 1.248, 6.77]]}}, "structure_relaxed_by_dft": {"cubic_cell_side_angstrom": 11.123, "positions_angstrom": {"Al": [[8.038, 2.617, 4.147], [7.177, 8.877, 6.938], [5.543, 1.727, 3.155], [0.102, 8.843, 3.51], [8.636, 4.17, 6.886], [2.097, 10.751, 4.315], [3.515, 7.043, 0.349], [1.814, 1.352, 9.707], [7.62, 4.411, 9.867], [1.652, 5.009, 2.072], [9.446, 1.226, 6.014], [6.53, 8.711, 1.058], [5.893, 5.956, 0.701], [10.916, 10.008, 10.599]], "B": [[3.561, 9.098, 9.272], [3.047, 8.502, 4.442]], "O": [[6.963, 6.138, 10.41], [3.576, 3.03, 10.506], [2.158, 0.685, 5.685], [0.393, 9.738, 6.875], [9.046, 4.149, 10.814], [6.182, 3.185, 4.019], [2.638, 9.24, 8.208], [3.399, 2.85, 6.503], [7.711, 4.683, 8.193], [2.775, 1.175, 8.327], [2.271, 6.452, 1.302], [9.133, 5.33, 5.723], [3.619, 9.695, 4.904], [1.795, 5.404, 3.802], [7.119, 10.171, 8.049], [6.741, 10.325, 1.607], [4.164, 4.505, 8.422], [0.117, 4.444, 1.443], [0.011, 8.68, 9.188], [10.347, 8.411, 4.917], [8.72, 4.005, 3.447], [9.343, 6.512, 3.307], [9.11, 10.642, 5.903], [10.858, 6.417, 7.832], [2.65, 3.575, 1.833], [7.315, 1.336, 3.069], [6.729, 8.782, 10.302], [0.206, 5.171, 10.036], [9.73, 1.615, 4.279], [8.899, 7.433, 9.491], [8.29, 1.297, 0.727], [4.405, 5.552, 10.853], [4.409, 5.023, 3.825], [10.193, 3.835, 7.978], [2.319, 1.27, 0.372], [1.604, 4.421, 7.876], [0.835, 10.258, 0.818], [10.434, 8.454, 2.048], [6.97, 5.725, 4.325], [9.212, 8.479, 7.205], [0.223, 1.333, 2.086], [9.234, 10.838, 2.539], [8.85, 1.851, 9.269], [5.16, 7.561, 1.078], [4.648, 9.951, 9.264], [5.15, 0.408, 4.152], [4.698, 1.932, 1.667], [3.291, 8.209, 10.219], [7.812, 7.728, 1.572], [6.083, 3.687, 10.232], [0.241, 10.657, 3.946], [2.526, 0.159, 2.709], [6.216, 4.867, 1.94], [1.821, 8.839, 3.928], [3.619, 7.326, 4.527], [3.192, 5.428, 6.126], [10.545, 1.388, 7.32], [6.708, 7.535, 7.972], [0.377, 2.308, 9.679], [9.322, 10.569, 10.336], [4.569, 0.321, 6.645], [6.174, 9.431, 5.639], [6.748, 0.353, 10.126], [9.81, 6.434, 0.624], [0.93, 10.856, 9.429], [8.289, 2.601, 6.003]], "Si": [[6.24, 10.163, 9.361], [3.407, 2.537, 0.947], [10.026, 7.658, 8.411], [4.592, 4.173, 9.936], [5.95, 4.753, 3.521], [10.34, 4.952, 0.24], [5.023, 10.526, 5.372], [1.114, 9.689, 8.301], [10.403, 0.624, 3.19], [9.331, 7.283, 1.891], [7.853, 0.304, 1.935], [3.161, 5.742, 4.535], [10.304, 2.266, 8.632], [0.225, 4.974, 8.461], [7.283, 7.405, 9.452], [10.096, 9.405, 6.103], [1.475, 0.415, 1.546], [8.605, 5.415, 4.205], [8.329, 0.738, 10.339], [3.099, 4.269, 7.221], [3.205, 1.245, 6.781]]}}, "run_times": ["melt and quench on the learned potential PET-MAD-S 1.6 (with VASP's single points, to correct its pressure), 6 runs (103 atoms): 2,773 to 6,053 s each on 4 vCPUs (AMD EPYC, Intel Xeon).", "r²SCAN+rVV10 relaxation in VASP, 6 runs (103 atoms): 234 to 456 s each on 16 vCPUs (AMD EPYC, Intel Xeon).", "r²SCAN response to a field in VASP, 4 runs (103 atoms): 861 to 1,217 s each on 16 vCPUs (AMD EPYC).", "r²SCAN+rVV10 force constants in VASP, 4 runs (103 atoms): 351 to 691 s each on 16 vCPUs (AMD EPYC, Intel Xeon).", "r²SCAN+rVV10 elastic constants in VASP, 6 runs (103 atoms): 544 to 913 s each on 16 vCPUs (AMD EPYC).", "HSE06 levels in VASP, 4 runs (103 atoms): 91 to 144 s each on 16 vCPUs (AMD EPYC, Intel Xeon).", "r²SCAN optical spectrum in VASP, 4 runs (103 atoms): 426 to 821 s each on 16 vCPUs (AMD EPYC).", "r²SCAN response to a field in VASP (again, by damped steps, as the Born charges had missed their sum rule), 2 runs (103 atoms): 1,517 to 1,586 s each on 16 vCPUs (AMD EPYC)."]}